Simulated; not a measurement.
{"formula": "Mg2TeSe", "space_group": "I-42d", "property": "electronic permittivity and Born charges", "method": {"name": "HSE06 perturbation theory, with the ions held, on the structure from r²SCAN+rVV10", "program": "dft", "known_error": "In our tests of HSE06 on 19 crystals without moments, the electronic permittivity was typically 2% from the measured one, and at worst 35% too low."}, "notes": ["Those differ slightly, which adds to the error of any difference between the runs, and can by itself fail a check.", "The indices and the reflectance, at normal incidence, hold well below the gap and above the vibrations, and the polarisability is by Clausius and Mossotti's relation. A single permittivity is a mean over directions, and the single index and the reflectance follow from the mean electronic permittivity. The principal indices are listed lowest first, and the birefringence is their spread.", "Tensors have x along a and y in the plane of a and b, and a Born tensor is that of the atom at its site's listed position, with a row for each direction of the field.", "The structure's stability wasn't tested in HSE06.", "The values leave out spin–orbit coupling.", "The remaining notes are on the crystal's structure and ground state.", "The gap in r²SCAN+rVV10 is typically 20 to 30% too narrow, by our tests.", "With spin–orbit coupling a gap in r²SCAN+rVV10 is usually too narrow, so it needn't be nearer the real one than the gap without."], "caution": "Some of these results are doubtful; see the notes after them.", "structure": {"cell": {"a": 6.189, "c": 12.314}, "sites": [["Mg", "8d", 0.2773, 0.25, 0.125], ["Te", "4a", 0, 0, 0], ["Se", "4b", 0, 0, 0.5]], "relaxed_in": "r²SCAN+rVV10", "starting_structure": "a calculated one from the Alexandria database"}, "values": {"electronic_permittivity": 4.63, "refractive_index": 2.15, "principal_refractive_indices": [2.152, 2.152, 2.155], "birefringence": 0.003, "reflectance_below_the_gap": 0.134, "electronic_polarisability_Å3_per_formula_unit": 15.4, "electronic_permittivity_tensor": [[4.63, 0, 0], [0, 4.63, 0], [0, 0, 4.64]], "born_charges_e": [{"site": "Mg", "mean": 1.93, "tensor": [[1.94, 0, 0], [0, 1.92, 0.02], [0, 0.04, 1.91]]}, {"site": "Te", "mean": -1.81, "tensor": [[-1.83, 0.05, 0], [-0.05, -1.83, 0], [0, 0, -1.76]]}, {"site": "Se", "mean": -2.04, "tensor": [[-2.03, -0.04, 0], [0.04, -2.03, 0], [0, 0, -2.07]]}]}, "ground_state": {"method": "r²SCAN+rVV10", "program": "dft", "energy_above_hull_meV_per_atom": 22, "magnetic_order": "none"}, "notes_on_the_results": {"notes": ["The field's k-mesh was a little too coarse. So HSE06's response is corrected by two thirds of the change that r²SCAN shows from that mesh to a converged one, since HSE06's electronic permittivity changed by about that share in our tests. Uncorrected, the mean electronic permittivity is 4.50.", "The remaining notes are on the crystal's structure and ground state.", "An estimate puts this formula's other structure higher. It rests on a stored DFT result in the DFT code's r²SCAN, shifted by a fit to the scale of the DFT code's r²SCAN+rVV10. Only the shift depends on a structure that a learned potential relaxed."]}, "run_times": {"this_property": ["HSE06 single point (8 atoms, 16 k-points): 33 s on 16 vCPUs (Intel Xeon).", "HSE06 DFPT permittivity and Born charges with their ground state (8 atoms, 16 k-points): 4.8 min on 16 vCPUs (AMD EPYC).", "r²SCAN DFPT permittivity and Born charges with their ground state (8 atoms, 16 k-points): 64 s on 4 vCPUs (AMD EPYC).", "r²SCAN DFPT permittivity and Born charges with their ground state (8 atoms, 75 k-points, 75-point k-mesh for the density and further k-points of its own for the field's response): 12 s on 16 vCPUs (AMD EPYC).", "Together these used 94 vCPU-minutes."]}}